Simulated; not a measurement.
{"formula": "GdFe5P3", "space_group": "Pnma", "property": "altermagnetism and spin splitting", "method": {"name": "r²SCAN", "program": "The DFT code and BoltzTraP2 26.3.1", "known_error": "Its classing of a given order agreed with a second analysis for all 137 antiferromagnets in our tests, and r²SCAN overstated the largest splitting by 40% in the one metal that we set against photoemission (Yang et al., arXiv:2405.12575)."}, "notes": ["The remaining notes are on the crystal's structure and ground state.", "r²SCAN puts the magnetic metals Cr, Fe and Co too low in energy beside many of their compounds, so one that has been made can seem unstable, most of all where that element is among its competing phases.", "r²SCAN can give a metal moments that are too large, or that the real one lacks, and can choose the wrong order."], "values": {"is_altermagnet": true, "largest_spin_moment_within_a_sphere_μB": 7.02, "wave_type": "d", "mean_splitting_in_the_top_1_eV_of_filled_states_eV": 0.023, "mean_splitting_in_the_bottom_1_eV_of_empty_states_eV": 0.015, "largest_splitting_in_those_filled_states_eV": 0.142, "largest_spin_polarisation_of_a_current_percent": null, "is_clearly_below_other_sorts_of_order": null, "best_other_order_less_best_altermagnet_meV_per_magnetic_atom": 31}, "structure": {"cell": {"a": 12.338, "b": 3.637, "c": 10.788}, "sites": [["Gd", "4c", 0.2076, 0.25, 0.0879], ["Fe", "4c", 0.1823, 0.25, 0.7906], ["Fe", "4c", 0.1895, 0.25, 0.3814], ["Fe", "4c", 0.4354, 0.25, 0.9639], ["Fe", "4c", 0.4774, 0.25, 0.2204], ["Fe", "4c", 0.4967, 0.25, 0.5901], ["P", "4c", 0.1151, 0.25, 0.5889], ["P", "4c", 0.3779, 0.25, 0.7641], ["P", "4c", 0.3799, 0.25, 0.4115]], "relaxed_in": "r²SCAN", "starting_structure": "a calculated one from the Materials Project"}, "ground_state": {"method": "r²SCAN", "program": "dft", "energy_above_hull_meV_per_atom": 21, "magnetic_order": "antiferromagnetic"}, "notes_on_the_results": {"notes": ["In the calculated order, Fe spins are parallel out to 2.79 Å, and opposed in all of the Fe3–Fe4 pairs at 2.81 Å and in all of the Fe2–Fe4 pairs at 2.84 Å. In the calculated order, Gd spins are parallel out to 5.76 Å, and opposed in all of the Gd–Gd pairs at 5.79 Å and in all at 7.09 Å. An element's sites are numbered as they come in the structure. The real crystal's pattern can be another.", "It is an altermagnet, of d-wave type. No translation or inversion takes one spin's atoms to the other's, but a twofold screw rotation does. So the two spins' bands are split, with a sign that changes across two surfaces through Γ. Of the orders that were searched, the best that isn't an altermagnet lies 56 meV per Gd or Fe atom higher. An order that alternates from cell to cell is no altermagnet. For each of the 7 distinct ways to double the cell, the one that is most like this order was also run, with no atom moved from this order's own relaxed structure. The lowest of those, which alternates across the (100) planes, lies 31 meV per Gd or Fe atom higher. The energy that is given for the best other order counts the lowest of the doubled cells too.", "The splittings leave out spin–orbit coupling, and are between each band and the same band of the other spin at its k-point. A mean splitting is over a mesh of 251 k-points that is skewed to keep off the planes where symmetry allows no splitting. The largest splitting found in the top 1 eV of the filled states is 0.14 eV, between −0.75 and −0.60 eV from the Fermi level, at a point near k = (0.24, 0.27, 0.22). Bands are paired in order of energy, which understates a splitting where they cross. By BoltzTraP2, at 300 K and with one relaxation time for both spins, a current is polarised by 2% at most, which is less than the k-mesh resolves. Here k is in the reciprocal axes of the conventional cell."]}, "run_times": {"this_property": ["r²SCAN single point with band energies (36 atoms, 180 k-points, bands at 125 k-points, spin-polarised): 1.8 min on 16 vCPUs (AMD EPYC).", "BoltzTraP2, band interpolation and Boltzmann transport for one spin (36 atoms, 19 bands, 126 irreducible k-points): 3 s on 16 vCPUs (AMD EPYC).", "r²SCAN single point, 8 runs (spin-polarised): from 65 s (36 atoms, 96 k-points) to 4.6 min (72 atoms, 48 k-points) on 16 vCPUs, summing to 17 min.", "Together these used 5.1 vCPU-hours."]}}